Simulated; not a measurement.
{"formula": "CuAuSbTe", "space_group": "R-3m", "property": "electric field gradients and quadrupole couplings", "method": {"name": "r²SCAN", "program": "dft", "known_error": "In our tests on 74 crystals, 83 quadrupole couplings of various elements lay typically 10% from the measured ones, and within 25% four times in five, though small ones can be far off."}, "notes": ["The gradients are for atoms at rest. Vzz is the tensor's principal value of largest size. A coupling is the size of eQVzz/h, for the isotope's tabulated quadrupole moment Q (Stone, IAEA, INDC(NDS)-0833, 2021). The gradients are calculated with harder PAW data than usual, which can change the gradients at elements other than Au by about a tenth.", "Spin–orbit coupling is left out, which can move the gradients at and beside Au, Sb and Te. In our tests it moved some heavy elements' by next to nothing, and Bi's in Bi₂Se₃ by over half."], "caution": "Some of these results are doubtful; see the notes after them.", "values": {"sites": {"Cu": {"Vzz_1e21_V_per_m2": 1.86, "asymmetry": 0.0, "isotope": "63Cu", "quadrupole_coupling_size_MHz": 9.9, "highest_NQR_line_MHz": 4.95}, "Sb": {"Vzz_1e21_V_per_m2": null}, "Te": {"Vzz_1e21_V_per_m2": 2.87, "asymmetry": 0.0}}}, "structure": {"cell": {"a": 4.102, "c": 39.198}, "sites": [["Cu", "6c", 0, 0, 0.1849], ["Au", "6c", 0, 0, 0.3122], ["Sb", "6c", 0, 0, 0.3881], ["Te", "6c", 0, 0, 0.1197]], "relaxed_in": "r²SCAN", "starting_structure": "a calculated one from the Alexandria database"}, "ground_state": {"method": "r²SCAN", "program": "dft", "energy_above_hull_meV_per_atom": 105, "magnetic_order": "none"}, "notes_on_the_results": {"notes": ["In 10²¹ V/m², Vzz comes out as +0.37 (asymmetry 0.00) at Sb. That isn't given as a value, since it changes much with the k-points.", "At Au, a coarser mesh of k-points changes the gradient by 23%.", "By Löwdin's projections, Au's d orbitals hold 9.63 electrons, and dxy + dx²−y² − (dxz + dyz)/2 − dz² is +0.04, with z along the axis of Vzz. These counts move charge from anions to cations, so they compare only between sites with like neighbours, and to about 0.03 electron. A positive imbalance makes Vzz more positive, but uneven p orbitals, which aren't counted, often outweigh it.", "At Cu and Te, a coarser mesh of k-points may change the gradient by up to a quarter, or by 0.04 × 10²¹ V/m² where it is small."]}, "run_times": {"this_property": ["r²SCAN single point with electric field gradients (8 atoms, 2,000 k-points, 800 eV cutoff): 85 s on 16 vCPUs (Intel Xeon).", "r²SCAN single point with electric field gradients (8 atoms, 1,024 k-points, 800 eV cutoff): 1.9 min on 4 vCPUs (Intel Xeon).", "r²SCAN single point (8 atoms, 432 k-points): 24 s on 4 vCPUs (Intel Xeon).", "Together these used 32 vCPU-minutes."]}}